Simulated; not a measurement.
{"material": "Cu(111) on Al-ended Ti₂AlN(0001) (211 MAX structure)", "family": "metal films on conducting carbides and nitrides", "design": {"metal": "Cu(111)", "substrate": "Ti2AlN(0001):Al"}, "interface": "Cu(111) on Al-ended Ti₂AlN(0001) (211 MAX structure)", "metal_structure": "fcc", "model": "A clean film on a clean face, at 0 K. It is strained to a common cell with at least six of its atoms to a layer, and never to a smaller one or a multiple of that, even where the two lattices match, so it usually meets the face at many different sites. The work of adhesion is the work to part them, or twice the metal's surface energy if that is less. The contact angle follows from it by the Young–Dupré equation.", "method": "r²SCAN+rVV10 with PAW at 450 eV, in the DFT code. The learned potential PET-MAD searched for the face's reconstruction and the film's placing, and DFT relaxed the lowest that it found, with the ceramic's lower half held and the film's outer layers rigid. There is no dipole correction. Each material's crystal and surface energy, and an insulator's band edges, were calculated once beforehand, and aren't among this design's timed runs.", "check_against_measurements": {"summary": "The work of adhesion was compared with published wetting, mostly read at second hand (Samsonov 1980, Xiao 1996, Nicholas 1998, Frage 2002, and others). Nearly all is of liquid drops, whose works were divided by 0.78, the median ratio of the liquids' measured tensions to the calculated surface energies. Only six pairs on these crystals were scored, too few for a verdict. Changes between Ag, Cu, Co and Ni on TiN were 0.89 J/m² off, against 1.68 for predicting none. The one change of substrate was 2.7 J/m² off, against a single doubtful angle for Co on ZrN, so the least change is supported only for a change of metal. On TiN and TiC, Ag, Cu, Co and Sn came out 0.5 to 1.2 J/m² too high. Pairs that reacted in the laboratory or were disputed were left out, though some are allowed here, such as Co on TiC. The angle was not scored, and the height is unchecked. Those six are all on the rock salt structure. Two that were found later, Cu on Mo₂C and Ag on Ti₂SnC, were missed by 0.1 and 0.2 J/m². The second was calculated to wet fully, so its value is just twice silver's surface energy. The other structures are unchecked, as are films of Sb, Bi and compounds.", "properties": {"work of adhesion": {"bar": "missed, with an error in a change of 1.30 J/m² where at most 0.45 was allowed, on 4 independent changes where 8 were needed", "least_change_taken_as_resolved": "1.5 J/m²"}}}, "warnings": ["This face's ending names its highest atoms, or an ionic crystal's highest cation, which needn't make up its whole outer plane."], "work_of_adhesion_J_per_m2": 3.39, "work_to_part_J_per_m2": 3.39, "work_to_part_before_sides_relax_J_per_m2": 3.51, "work_to_part_by_PET_MAD_J_per_m2": 2.75, "given_back_as_sides_relax_J_per_m2": {"film": 0.1, "ceramic": 0.03}, "contact_angle_degrees": 34, "metal_surface_energy_J_per_m2": 1.85, "ceramic_surface_energy_mean_of_both_faces_J_per_m2": 2.55, "first_layer_above_highest_ceramic_atom_angstrom": 2.11, "first_layer_to_nearest_ceramic_atom": {"Cu–Al": {"least_angstrom": 2.38, "mean_angstrom": 2.46, "film_atoms": 13, "film_atoms_near_the_least": 13, "near_means_within_angstrom": 0.35}, "Cu–Ti": {"least_angstrom": 4.26, "mean_angstrom": 4.49, "film_atoms": 13, "film_atoms_near_the_least": 10, "near_means_within_angstrom": 0.35}, "Cu–N": {"least_angstrom": 5.45, "mean_angstrom": 5.64, "film_atoms": 13, "film_atoms_near_the_least": 11, "near_means_within_angstrom": 0.35}}, "in_the_top_angstrom_of_a_cell_of_the_bare_face": "1 Al", "area_angstrom2": 68.8, "film_principal_strains": [-0.0182, -0.0182], "angle_as_laid_between_film_shortest_in_plane_bond_and_face_shortest_repeat_degrees": 13.9, "k_mesh": [3, 3, 1], "crystals": ["Ti₂AlN is indexed in P63/mmc, with a = 2.971 Å, c = 13.601 Å, as DFT relaxed it. It started from the Materials Project's entry mp-4978, which PET-MAD relaxed first."], "structure_relaxed_by_PET_MAD": {"cell_angstrom": [[8.913, 0.0, 0.0], [4.456, 7.719, 0.0], [0.0, 0.0, 30.72]], "elements": ["Al", "Al", "Al", "Al", "Al", "Al", "Al", "Al", "Al", "Ti", "Ti", "Ti", "Ti", "Ti", "Ti", "Ti", "Ti", "Ti", "N", "N", "N", "N", "N", "N", "N", "N", "N", "Ti", "Ti", "Ti", "Ti", "Ti", "Ti", "Ti", "Ti", "Ti", "Al", "Al", "Al", "Al", "Al", "Al", "Al", "Al", "Al", "Ti", "Ti", "Ti", "Ti", "Ti", "Ti", "Ti", "Ti", "Ti", "N", "N", "N", "N", "N", "N", "N", "N", "N", "Ti", "Ti", "Ti", "Ti", "Ti", "Ti", "Ti", "Ti", "Ti", "Cu", "Cu", "Cu", "Cu", "Cu", "Cu", "Cu", "Cu", "Cu", "Cu", "Cu", "Cu", "Cu", "Cu", "Cu", "Cu", "Cu", "Cu", "Cu", "Cu", "Cu", "Cu", "Cu", "Cu", "Cu", "Cu", "Cu", "Cu", "Cu", "Cu", "Cu", "Cu", "Cu", "Cu", "Cu", "Cu", "Cu", "Cu", "Cu", "Cu", "Cu", "Cu", "Cu", "Cu", "Cu", "Cu", "Cu", "Cu", "Cu", "Cu", "Cu", "Cu"], "positions_angstrom": [[4.404, 6.019, 16.792], [1.491, 0.739, 16.828], [3.05, 3.446, 16.793], [7.52, 6.042, 16.824], [4.398, 0.901, 16.822], [5.929, 3.604, 16.839], [10.432, 5.942, 16.796], [7.285, 0.778, 16.846], [9.098, 3.356, 16.853], [5.951, 6.847, 14.596], [2.966, 1.712, 14.598], [4.461, 4.293, 14.58], [8.926, 6.867, 14.598], [5.936, 1.726, 14.622], [7.448, 4.288, 14.625], [11.884, 6.858, 14.585], [8.913, 1.7, 14.629], [10.412, 4.283, 14.587], [0.006, -0.003, 13.439], [1.482, 2.565, 13.439], [2.975, 5.145, 13.42], [2.975, -0.003, 13.435], [4.457, 2.57, 13.436], [5.956, 5.139, 13.435], [5.945, 0.007, 13.436], [7.432, 2.57, 13.46], [8.918, 5.145, 13.439], [4.464, 6.001, 12.261], [1.486, 0.853, 12.268], [2.972, 3.422, 12.261], [7.434, 5.997, 12.267], [4.46, 0.856, 12.267], [5.952, 3.424, 12.272], [10.398, 6.002, 12.261], [7.43, 0.86, 12.273], [8.912, 3.422, 12.274], [5.942, 6.861, 10.035], [2.971, 1.715, 10.035], [4.456, 4.288, 10.035], [8.913, 6.861, 10.035], [5.942, 1.715, 10.035], [7.427, 4.288, 10.035], [11.884, 6.861, 10.035], [8.913, 1.715, 10.035], [10.398, 4.288, 10.035], [4.454, 6.005, 7.791], [1.484, 0.859, 7.791], [2.969, 3.432, 7.791], [7.425, 6.005, 7.791], [4.454, 0.859, 7.791], [5.94, 3.432, 7.791], [10.396, 6.005, 7.791], [7.425, 0.859, 7.791], [8.911, 3.432, 7.791], [8.911, 0.002, 6.629], [10.396, 2.575, 6.629], [11.882, 5.148, 6.629], [2.969, 0.002, 6.629], [4.454, 2.575, 6.629], [5.94, 5.148, 6.629], [5.94, 0.002, 6.629], [7.425, 2.575, 6.629], [8.911, 5.148, 6.629], [5.94, 6.863, 5.5], [2.969, 1.717, 5.5], [4.454, 4.29, 5.5], [8.911, 6.863, 5.5], [5.94, 1.717, 5.5], [7.426, 4.29, 5.5], [11.882, 6.863, 5.5], [8.911, 1.717, 5.5], [10.396, 4.29, 5.5], [17.105, 9.986, 18.918], [19.511, 10.514, 19.085], [12.929, 11.232, 19.144], [20.122, 12.908, 18.97], [15.314, 11.876, 18.873], [13.61, 13.596, 18.92], [16.418, 7.655, 18.845], [17.772, 12.316, 18.849], [16.16, 14.208, 18.863], [9.988, 8.193, 18.95], [18.535, 14.789, 18.924], [12.395, 8.855, 19.115], [14.701, 9.529, 18.991], [17.467, 8.617, 21.035], [10.952, 9.195, 21.128], [13.366, 9.828, 21.148], [11.604, 11.602, 21.14], [15.76, 10.432, 21.057], [14.038, 12.212, 21.094], [21.212, 13.975, 21.038], [18.13, 11.001, 21.074], [16.434, 12.785, 21.009], [14.726, 14.547, 21.044], [18.811, 13.378, 21.05], [12.675, 7.421, 21.086], [15.071, 8.049, 21.043], [8.9, 7.246, 23.164], [11.299, 7.84, 23.164], [13.699, 8.433, 23.164], [11.985, 10.215, 23.164], [16.098, 9.027, 23.164], [14.384, 10.808, 23.164], [12.67, 12.59, 23.164], [18.498, 9.621, 23.164], [16.784, 11.402, 23.164], [15.07, 13.183, 23.164], [19.184, 11.996, 23.164], [17.47, 13.777, 23.164], [19.869, 14.371, 23.164], [17.127, 10.017, 25.22], [19.526, 10.61, 25.22], [13.013, 11.204, 25.22], [20.212, 12.986, 25.22], [15.413, 11.798, 25.22], [13.699, 13.579, 25.22], [16.441, 7.642, 25.22], [17.812, 12.392, 25.22], [16.098, 14.173, 25.22], [9.928, 8.236, 25.22], [18.498, 14.767, 25.22], [12.328, 8.829, 25.22], [14.727, 9.423, 25.22]]}, "structure_relaxed_by_DFT": {"cell_angstrom": [[8.913, 0.0, 0.0], [4.456, 7.719, 0.0], [0.0, 0.0, 30.72]], "elements": ["Al", "Al", "Al", "Al", "Al", "Al", "Al", "Al", "Al", "Ti", "Ti", "Ti", "Ti", "Ti", "Ti", "Ti", "Ti", "Ti", "N", "N", "N", "N", "N", "N", "N", "N", "N", "Ti", "Ti", "Ti", "Ti", "Ti", "Ti", "Ti", "Ti", "Ti", "Al", "Al", "Al", "Al", "Al", "Al", "Al", "Al", "Al", "Ti", "Ti", "Ti", "Ti", "Ti", "Ti", "Ti", "Ti", "Ti", "N", "N", "N", "N", "N", "N", "N", "N", "N", "Ti", "Ti", "Ti", "Ti", "Ti", "Ti", "Ti", "Ti", "Ti", "Cu", "Cu", "Cu", "Cu", "Cu", "Cu", "Cu", "Cu", "Cu", "Cu", "Cu", "Cu", "Cu", "Cu", "Cu", "Cu", "Cu", "Cu", "Cu", "Cu", "Cu", "Cu", "Cu", "Cu", "Cu", "Cu", "Cu", "Cu", "Cu", "Cu", "Cu", "Cu", "Cu", "Cu", "Cu", "Cu", "Cu", "Cu", "Cu", "Cu", "Cu", "Cu", "Cu", "Cu", "Cu", "Cu", "Cu", "Cu", "Cu", "Cu", "Cu", "Cu"], "positions_angstrom": [[4.42, 6.023, 16.79], [1.487, 0.749, 16.823], [3.038, 3.426, 16.795], [7.512, 6.042, 16.821], [4.399, 0.894, 16.817], [5.953, 3.584, 16.838], [10.417, 5.962, 16.799], [7.29, 0.81, 16.845], [9.056, 3.356, 16.854], [5.95, 6.851, 14.588], [2.968, 1.713, 14.589], [4.461, 4.292, 14.584], [8.924, 6.866, 14.588], [5.938, 1.726, 14.61], [7.446, 4.289, 14.614], [11.884, 6.86, 14.587], [8.913, 1.703, 14.619], [10.41, 4.285, 14.591], [0.004, -0.002, 13.433], [1.483, 2.568, 13.434], [2.975, 5.146, 13.421], [2.975, -0.002, 13.427], [4.458, 2.574, 13.43], [5.953, 5.14, 13.43], [5.946, 0.007, 13.43], [7.432, 2.572, 13.447], [8.921, 5.145, 13.433], [4.461, 6.003, 12.254], [1.486, 0.857, 12.258], [2.973, 3.428, 12.254], [7.433, 6.0, 12.257], [4.46, 0.859, 12.256], [5.949, 3.429, 12.262], [10.401, 6.004, 12.254], [7.431, 0.861, 12.263], [8.914, 3.427, 12.265], [5.942, 6.861, 10.035], [2.971, 1.715, 10.035], [4.456, 4.288, 10.035], [8.913, 6.861, 10.035], [5.942, 1.715, 10.035], [7.427, 4.288, 10.035], [11.884, 6.861, 10.035], [8.913, 1.715, 10.035], [10.398, 4.288, 10.035], [4.454, 6.005, 7.791], [1.484, 0.859, 7.791], [2.969, 3.432, 7.791], [7.425, 6.005, 7.791], [4.454, 0.859, 7.791], [5.94, 3.432, 7.791], [10.396, 6.005, 7.791], [7.425, 0.859, 7.791], [8.911, 3.432, 7.791], [8.911, 0.002, 6.629], [10.396, 2.575, 6.629], [11.882, 5.148, 6.629], [2.969, 0.002, 6.629], [4.454, 2.575, 6.629], [5.94, 5.148, 6.629], [5.94, 0.002, 6.629], [7.425, 2.575, 6.629], [8.911, 5.148, 6.629], [5.94, 6.863, 5.5], [2.969, 1.717, 5.5], [4.454, 4.29, 5.5], [8.911, 6.863, 5.5], [5.94, 1.717, 5.5], [7.426, 4.29, 5.5], [11.882, 6.863, 5.5], [8.911, 1.717, 5.5], [10.396, 4.29, 5.5], [17.099, 9.987, 18.926], [19.511, 10.518, 19.092], [12.938, 11.243, 19.156], [20.132, 12.906, 18.974], [15.309, 11.888, 18.863], [13.616, 13.615, 18.938], [16.421, 7.66, 18.878], [17.776, 12.311, 18.83], [16.171, 14.22, 18.846], [9.994, 8.206, 18.952], [18.548, 14.784, 18.926], [12.404, 8.86, 19.115], [14.702, 9.531, 18.994], [17.468, 8.623, 21.028], [10.954, 9.199, 21.123], [13.362, 9.835, 21.146], [11.599, 11.602, 21.138], [15.753, 10.441, 21.053], [14.034, 12.221, 21.095], [21.206, 13.977, 21.037], [18.126, 11.004, 21.07], [16.432, 12.792, 20.997], [14.728, 14.555, 21.038], [18.809, 13.378, 21.044], [12.677, 7.427, 21.082], [15.065, 8.056, 21.038], [8.889, 7.245, 23.148], [11.288, 7.839, 23.148], [13.688, 8.432, 23.148], [11.974, 10.214, 23.148], [16.087, 9.026, 23.148], [14.373, 10.808, 23.148], [12.659, 12.589, 23.148], [18.487, 9.62, 23.148], [16.773, 11.401, 23.148], [15.059, 13.182, 23.148], [19.173, 11.995, 23.148], [17.459, 13.776, 23.148], [19.858, 14.37, 23.148], [17.116, 10.016, 25.204], [19.515, 10.61, 25.204], [13.002, 11.203, 25.204], [20.201, 12.985, 25.204], [15.402, 11.797, 25.204], [13.688, 13.578, 25.204], [16.43, 7.641, 25.204], [17.801, 12.391, 25.204], [16.087, 14.172, 25.204], [9.917, 8.235, 25.204], [18.487, 14.766, 25.204], [12.317, 8.828, 25.204], [14.716, 9.422, 25.204]]}, "run_times": ["search of a film's placings with PET-MAD (124 atoms): 49 s on 16 vCPUs (AMD EPYC).", "r²SCAN+rVV10 relaxation of a slab, 5 runs (52 to 124 atoms): 23 to 277 s each on 16 vCPUs (AMD EPYC, Intel Xeon)."]}